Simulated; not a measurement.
{"property": "capture of carriers at a defect's level", "host": "4H-SiC", "formula": "SiC", "space_group": "P6_3mc", "defect": "vanadium (V, which isn't a vacancy) on a site of Si next to an interstitial C", "symbol": "V_Si–C_i", "level": "(0/-1)", "lies_on": "the quasi-cubic site of Si", "method": "Every value is calculated by DFT, and not measured, in our plane-wave PAW DFT code. Each is under its method's name: the screened hybrid HSE06; DD-r²SCAN, which is r²SCAN with a share of 1/ε∞ = 0.151 of unscreened exact exchange; the middle-range hybrid HISS; or plain r²SCAN, whose gap is too narrow. The cell has 160 sites, on r²SCAN's lattice, with a shifted 2×2×2 k-mesh and smooth cutoffs centred on 390 eV (HSE06, DD-r²SCAN, HISS and r²SCAN). Each charge's start came from a search of many sites, shapes and spins in r²SCAN and HSE06, on an earlier build. HSE06 relaxed those starts. To find two states that a downhill path joins, one charge's structure is then given the other charge and relaxed. Each method relaxed both states at those spins, and followed each along the line through the minima, with closed shells kept unpolarised. Lower electronic states were searched for at both minima's structures, and not at the other points. The points take a looser SCF tolerance than the default, which moved a test's energy by under 0.2 meV. Where the carrier leaves its orbital on the defect, the difference of the two curves is extended as a straight line. Levels have Kumagai and Oba's correction (Phys. Rev. B 89, 195205), and count from that method's own band edges. The ions beyond the cell are added, as a second vibration that a point charge displaces, to the relaxation energies, Huang–Rhys factors, light, barriers and cross-sections. Cross-sections follow Alkauskas, Yan and Van de Walle (Phys. Rev. B 90, 075202), on each method's anharmonic curves. All take HSE06's electron–phonon coupling with the bands within 26 meV of the edge, uncorrected for the cell's charge, and a point charge's Sommerfeld factor at HSE06's harmonic mean mass. That analysis is by our own code. There is no spin–orbit coupling, dispersion term, vibrational entropy or narrowing of the gap by vibrations.", "lab_check": {"result": "This kind missed most of the marks that were set before it was compared with measurements. Only its levels passed. The figures are HSE06's, mostly for Si, Ge and GaN, and no gate oxide or silicon nitride was checked.", "levels": "Passed in HSE06 and DD-r²SCAN, and missed in the other two. 55 of 57 were found, and missed by 0.13 eV on average (10% of the gap), and by up to 0.67. DD-r²SCAN's missed by 0.13, HISS's by 0.18 and r²SCAN's by 0.28. Differences within a host missed by 0.14 eV, which is 90% of their mean size, though those over 0.2 eV had the right sign in 93% of pairs. The only three in oxides (Ga₂O₃ and ZnO) were all about 0.4 eV too shallow (34 to 71% of their depth). HSE06's gaps of GaN and AlN are 8% too narrow, and the other hybrids' 5 to 16% too wide. Oxides' gaps may be further off.", "relaxation_energies": "Missed. 20 were too large by 0.17 eV on average (53% of the measured mean), as an offset and not a factor, and the other hybrids' were larger still. In GaN about 0.07 eV of that comes from how the measured ones are defined. Changes within a host were good to 28%, and those over 0.1 eV had the right sign in 96% of pairs. Ten phonon energies were 37% too low, largely as they leave out the ions beyond the cell.", "light": "Missed. All 16 energies were too low, by 0.45 eV on average (17%; DD-r²SCAN's missed by 12% and HISS's by 11%) and by up to 1.3 in ZnO, though changes over 0.2 eV within a host all had the right sign. Ten widths in GaN were within 11% on average, but their order was unreliable.", "cross_sections": "Missed badly. 30 of 44 got a value. The 16 that release under three times their relaxation energy were off by a median factor of 10, and by up to 10⁵. The other 14 were off by a median factor of about 6,000, and by up to 10¹⁰ or more, nearly all too low, as were all 7 at attractive centres.", "barriers": "Missed. The cross-sections' own had a value for only 11, which missed by 0.02 eV on average, or as much as their size. Of the 16 classical barriers on the curves, 8 were under 0.1 eV, and the rest were 0.12 to 2.3 eV. So a high barrier or a small cross-section here doesn't show that the real capture is slow."}, "known_error": "A random sample, of 69 levels of 25 defects, was repeated in HSE06 in a cell about twice as large, at one k-point. In gaps over 2 eV the levels moved by 0.3% of the gap on average, the relaxation energies by 1.5% of their mean and the barriers by 5% of theirs. In narrower gaps those were 1.3%, 7% and 27%, the last mostly in a few cases. Cross-sections typically moved under twofold, but at worst by over 10⁵ (in Ge). By the later, fuller set of those repeats, about one in nine distances between the minima, and one in seven Huang–Rhys factors, moved by 10% or more. Searching 26 crossings in all coordinates changed their barriers by about 20% of their mean, and lowered 5 by over 0.1 eV. In a small cell, VASP's HSE06 repeated 172 sums of the two relaxation energies to 0.3% of their mean in the wider gaps, and to 0.5% in the narrower. In one more it ended in another electronic state, and was 55% higher. A barrier that rests on an extended curve is rough. Searching 61 defects again, with three times the random moves, found a lower state at 7 of their 183 stable charges (4%).", "definitions": "Q is the mass-weighted distance along the straight line from the higher charge's minimum (x = 0) to the lower's (x = 1). A charge's relaxation energy is its energy at the other's structure above its own minimum. Its phonon energy is from the cell's curvature along Q about that minimum, and its Huang–Rhys factor counts the phonons in its relaxation. A barrier on the curves is the least classical energy at which the two states meet, with the carrier at its band's edge. Tunnelling or a crossing off the line can make a real activation energy far lower, and a repulsive centre's field adds to it. Marcus's is (released − λ)²/4λ, for the mean relaxation energy λ, where the two are within twofold. A capture is inverted if it releases more than the final charge's relaxation energy. Light's energies are vertical ones, between the level and that band's edge. They're given where they lie in the gap and both charges keep the carrier on the defect, and don't show that it glows. A width is at half height, for a Gaussian. It takes one vibration along the line for all those in the cell, and so is narrower than they would give wherever soft and stiff ones both take part. A cross-section is for direct capture by many phonons alone, into one final structure, and is the coefficient over √(3kT/m), with the density-of-states mass. It leaves out capture through excited or hydrogen-like states, other vibrations, Auger capture and light, so a real one can be far larger. The carrier is taken to be in its band, though many oxides trap holes by themselves. A host's atom between the sites, with an empty site beside it, has sometimes just swung aside by about 1 Å, with its bonds whole. A small v is a vacancy.", "notes_with_values_in_HSE06_unless_they_name_another_method": ["Some of these results are doubtful; see the notes after them."], "band_gap_eV": {"HSE06": 3.14, "DD-r²SCAN": 3.5, "HISS": 3.68, "r²SCAN": 2.61}, "level_above_valence_band_eV": {"HSE06": 2.24, "DD-r²SCAN": 2.41, "HISS": 2.51, "r²SCAN": 1.84}, "distance_between_the_minima_u½Å": {"HSE06": 0.93, "DD-r²SCAN": 0.89, "HISS": 0.83, "r²SCAN": 0.76}, "longest_move_of_an_atom_Å": {"HSE06": 0.1, "DD-r²SCAN": 0.1, "HISS": 0.09, "r²SCAN": 0.08}, "part_of_each_relaxation_energy_from_ions_beyond_the_cell_eV": 0.09, "states": [{"charge": 0, "net_spin_μB": 1, "structure_in_HSE06": "One V lies on a 4-fold site of Si, with 5 C at 1.87 to 2.03 Å. One C lies 0.86 Å from a 4-fold site of C, with 1 C at 1.34 Å, 1 Si at 1.75 Å and 1 V at 1.87 Å. Those two atoms are 1.87 Å apart. Of the host's other atoms, these have drawn apart: Si–C from 1.89 to 2.82 Å.", "relaxation_energy_eV": {"HSE06": 0.5, "DD-r²SCAN": 0.49, "HISS": 0.43, "r²SCAN": 0.41}, "phonon_energy_meV": {"HSE06": 59, "DD-r²SCAN": 61, "HISS": 64, "r²SCAN": 65}, "Huang_Rhys_factor": {"HSE06": 7.7, "DD-r²SCAN": 7.4, "HISS": 6.1, "r²SCAN": 5.6}}, {"charge": -1, "net_spin_μB": 0, "structure_in_HSE06": "One V lies on a 4-fold site of Si, with 5 C at 1.74 to 2.06 Å. One C lies 0.89 Å from a 4-fold site of C, with 1 C at 1.40 Å, 1 Si at 1.73 Å and 1 V at 1.74 Å. Those two atoms are 1.74 Å apart. Of the host's other atoms, these have drawn apart: Si–C from 1.89 to 2.78 Å.", "relaxation_energy_eV": {"HSE06": 0.52, "DD-r²SCAN": 0.51, "HISS": 0.44, "r²SCAN": 0.39}, "phonon_energy_meV": {"HSE06": 68, "DD-r²SCAN": 70, "HISS": 66, "r²SCAN": 69}, "Huang_Rhys_factor": {"HSE06": 7.0, "DD-r²SCAN": 6.7, "HISS": 6.0, "r²SCAN": 5.1}}], "electron_capture": {"reaction": "V_Si–C_i(0) + e⁻ → V_Si–C_i(-1)", "centre": "neutral", "energy_released_eV": {"HSE06": 0.9, "DD-r²SCAN": 1.09, "HISS": 1.17, "r²SCAN": 0.77}, "barrier_on_the_curves_eV": {"HSE06": 0.07}, "Marcus's_barrier_eV": {"HSE06": 0.08, "DD-r²SCAN": 0.18, "HISS": 0.32, "r²SCAN": 0.09}, "emitted_light_eV": {"HSE06": 0.38, "DD-r²SCAN": 0.59, "HISS": 0.74, "r²SCAN": 0.38}, "its_width_at_0_K_eV": {"DD-r²SCAN": 0.46, "HISS": 0.42}, "absorbed_light_that_frees_the_carrier_eV": {"HSE06": 1.4, "DD-r²SCAN": 1.59, "HISS": 1.6, "r²SCAN": 1.18}, "direct_multiphonon_cross_section_at_300_K_cm²": {"HSE06": 5.5e-17, "DD-r²SCAN": 1.2e-17, "HISS": 1.3e-18, "r²SCAN": 3e-17}, "its_range_among_the_hybrids_in_decades": 1.6, "in_HSE06": {"coupling_eV_per_u½Å": 0.011, "coupling_taken_at": "V_Si–C_i(-1)", "Sommerfeld_factor_at_300_K": 1.0, "coefficient_at_300_K_cm³_per_s": 1.1e-09, "cross_section_cm²": {"150 K": 6.5e-17, "450 K": 5.4e-17}, "its_activation_energy_near_300_K_eV": 0.0}}, "hole_capture": {"reaction": "V_Si–C_i(-1) + h⁺ → V_Si–C_i(0)", "centre": "attractive", "energy_released_eV": {"HSE06": 2.24, "DD-r²SCAN": 2.41, "HISS": 2.51, "r²SCAN": 1.84}, "barrier_rests_on_an_extended_curve_in": "HSE06, DD-r²SCAN and r²SCAN", "Marcus's_barrier_eV": {"HSE06": 1.48, "DD-r²SCAN": 1.82, "HISS": 2.5, "r²SCAN": 1.3}, "emitted_light_eV": {"HSE06": 1.74, "DD-r²SCAN": 1.92, "HISS": 2.08, "r²SCAN": 1.43}, "its_width_at_0_K_eV": {"HSE06": 0.46, "DD-r²SCAN": 0.46, "HISS": 0.42, "r²SCAN": 0.43}, "absorbed_light_that_frees_the_carrier_eV": {"HSE06": 2.76, "DD-r²SCAN": 2.92, "HISS": 2.95, "r²SCAN": 2.22}, "doubts_on_the_cross_section": "In HSE06 the capture releases over three times its relaxation energy, where one vibration gives far too little, and other routes usually take over. With the coupling at V_Si–C_i(-1) instead, HSE06 gives 7e-24 cm². An attractive centre often captures much faster through its hydrogen-like states.", "direct_multiphonon_cross_section_at_300_K_cm²": {"HSE06": 8.3e-23, "DD-r²SCAN": 5.3e-24, "HISS": "under 1e-24", "r²SCAN": 4.1e-21}, "in_HSE06": {"coupling_eV_per_u½Å": 0.011, "coupling_taken_at": "V_Si–C_i(0)", "Sommerfeld_factor_at_300_K": 13.0, "coefficient_at_300_K_cm³_per_s": 7.6e-16, "cross_section_cm²": {"150 K": 7.8e-23, "450 K": 2.1e-22}, "its_activation_energy_near_300_K_eV": 0.03}}, "agreement_between_methods": {"the_level_lies": {"in the gap's upper half": "HSE06, DD-r²SCAN, HISS and r²SCAN"}, "the_lower_barrier_on_the_curves_is": {"the electron's": "HSE06, DD-r²SCAN, HISS and r²SCAN"}, "the_electron's_capture_is": {"inverted": "HSE06, DD-r²SCAN, HISS and r²SCAN"}, "the_hole's_capture_is": {"inverted": "HSE06, DD-r²SCAN, HISS and r²SCAN"}, "range_of_λ_among_the_hybrids_as_percent_of_its_mean": 16}, "atoms_in_HSE06": {"orbital_that_takes_the_carrier": "By Löwdin's projections at x = 0.5 and one k-point, which can make like atoms differ, it has 44% on V1 (mostly d), 23% on C1 (mostly p) and 6% on C2 (mostly p), and 3% on the half of the atoms that is furthest from the defect.", "bonds_and_near_distances_that_change_most_Å_from_0_to_-1": ["V1–C1 1.871 → 1.742", "C2–C1 1.341 → 1.396", "C2–Si2 1.851 → 1.799", "C2–Si3 1.851 → 1.799", "C5–V1 2.014 → 2.062", "Si1–C1 1.748 → 1.727"], "columns": "atom | place at x = 0, in Å from the defect's middle | move to x = 1, in Å | moments at x = 0 and 1, in μB | Bader charges likewise", "nearest_atoms": ["C1 | 0.33 0.19 0.85 | 0.01 0.01 -0.04 | 0.07 0.00 | -1.03 -1.22", "C2 | -0.81 -0.47 1.10 | -0.01 -0.01 0.09 | 0.04 0.00 | -1.54 -1.76", "Si1 | 1.53 0.88 1.92 | -0.01 -0.01 -0.03 | 0.00 0.00 | 2.88 2.89", "C3 | -0.34 1.72 -1.35 | 0.00 0.01 -0.02 | 0.01 0.00 | -2.59 -2.63", "C4 | 1.32 -1.15 -1.35 | 0.01 0.00 -0.02 | 0.01 0.00 | -2.59 -2.63", "C5 | -2.02 -1.17 -1.35 | 0.01 0.01 0.01 | -0.01 0.00 | -2.65 -2.69", "Si2 | -0.43 -2.11 1.87 | -0.01 0.01 0.00 | 0.03 0.00 | 2.86 2.87", "Si3 | -2.04 0.68 1.87 | 0.00 -0.02 0.00 | 0.03 0.00 | 2.86 2.87"]}, "curves_in_HSE06": {"columns": "x | Q in u½Å | the cell's energy in eV above its own minimum, of V_Si–C_i(0) | of V_Si–C_i(-1). Brackets mark a point that the curve leaves out, as one charge's electrons are changing their state there or before it, and a dash one that wasn't obtained.", "points": ["-3.07 | -2.85 | 2.565 | (4.393)", "-2.18 | -2.02 | 1.376 | (3.157)", "-1.37 | -1.27 | 0.576 | 1.997", "-0.61 | -0.57 | 0.124 | 1.032", "0.00 | 0.00 | 0.000 | 0.428", "0.25 | 0.23 | 0.023 | 0.248", "0.50 | 0.46 | 0.095 | 0.114", "0.75 | 0.70 | 0.221 | 0.029", "1.00 | 0.93 | 0.408 | 0.000", "1.55 | 1.44 | 1.061 | 0.156", "2.07 | 1.92 | 2.018 | 0.622", "2.57 | 2.38 | (3.113) | 1.423", "3.07 | 2.85 | – | 2.626"]}, "host_crystal": {"primitive_cell_Å": ["3.0779 0.0000 0.0000", "-1.5390 2.6655 0.0000", "0.0000 0.0000 10.0772"], "supercell_matrix": [[0, 4, 0], [2, -1, -1], [-5, -2, 0]], "nearest_image_Å": 12.3, "means_over_directions_in_r²SCAN": {"optical_permittivity": 6.64, "static_permittivity": 10.0, "mean_longitudinal_optical_phonon_meV": 121}, "masses_of_one_band_and_valley_in_HSE06": {"electron": {"density_of_states": 0.35, "harmonic_mean": 0.34}, "hole": {"density_of_states": 1.6, "harmonic_mean": 0.68}}}, "notes_on_the_results": {"notes_with_values_in_HSE06_unless_they_name_another_method": ["This V_Si–C_i(-1) lies 0.23 eV above the lowest that was found at that charge, and so is metastable. The level between the two charges' lowest states is at 2.01 eV from the valence band's edge.", "At the other charge's structure V_Si–C_i(-1) has a lower electronic state than the one whose values are given: by 0.13 eV in HSE06 (net spin 0 μB) and 0.18 eV in DD-r²SCAN (net spin 0 μB)."]}, "run_times": ["HSE06 relaxation and search for lower electronic states in our DFT code, 4 runs (161 atoms): 29 to 35 s each on one H100.", "HSE06 in our DFT code: both charges' relaxations, the points of both curves, and the searches for lower electronic states (161 atoms): 220 s on one H100.", "HSE06 relaxation of the perfect supercell, and band edges in the primitive cell, in our DFT code (160 atoms): 12 s on one H200.", "HSE06 electron–phonon couplings with the band edges in our DFT code (161 atoms): 114 s on one H100.", "DD-r²SCAN in our DFT code: both charges' relaxations, the points of both curves, and the searches for lower electronic states (161 atoms): 299 s on one H100.", "DD-r²SCAN relaxation of the perfect supercell, and band edges in the primitive cell, in our DFT code (160 atoms): 15 s on one H100.", "HISS in our DFT code: both charges' relaxations, the points of both curves, and the searches for lower electronic states (161 atoms): 373 s on one H100.", "HISS relaxation of the perfect supercell, and band edges in the primitive cell, in our DFT code (160 atoms): 33 s on one H200.", "r²SCAN in our DFT code: both charges' relaxations, the points of both curves, and the searches for lower electronic states (161 atoms): 988 s on 32 vCPUs (AMD EPYC 9755).", "r²SCAN relaxation of the perfect supercell, and band edges in the primitive cell, in our DFT code (160 atoms): 17 s on 32 vCPUs (AMD EPYC)."]}